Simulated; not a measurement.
{"formula": "Li2HPO4", "space_group": "Pmn2_1", "property": "spin–orbit splittings at the band edges", "method": {"name": "r²SCAN with spin–orbit coupling", "program": "dft", "known_error": "In our tests on 11 semiconductors with no atom heavier than tellurium, r²SCAN's split-off energies were typically 5% under the measured ones (in Carrier and Wei, arXiv:cond-mat/0403409), while its gaps are usually too narrow, and its spin splittings have had only one test against measurement (Sakano et al., arXiv:1205.3005)."}, "notes": ["The bands, and so the gap, were made self-consistent with spin–orbit coupling, with no atom moved.", "Coordinates of k are in the reciprocal axes of the conventional cell.", "The remaining notes are on the crystal's structure and ground state.", "The gap in r²SCAN is typically 20 to 30% too narrow, by our tests."], "values": {"r²SCAN_gap_without_the_coupling_eV": 5.92, "r²SCAN_gap_with_the_coupling_eV": 5.92, "valence_top_at": "zone-boundary point k = (0, 0.5, 0)", "conduction_bottom_at": "Γ", "valence_spin_splitting_meV": 0, "valence_spin_splitting_coefficient_α_eV_Å": "under 0.05", "conduction_spin_splitting_meV": 0, "conduction_spin_splitting_coefficient_α_eV_Å": "under 0.05"}, "structure": {"cell": {"a": 6.441, "b": 5.146, "c": 4.75}, "sites": [["Li", "4b", 0.2373, 0.1652, 0], ["H", "2a", 0, 0.4939, 0.4141], ["P", "2a", 0, 0.6642, 0.9897], ["O", "2a", 0, 0.3784, 0.9152], ["O", "2a", 0, 0.6706, 0.3392], ["O", "4b", 0.1962, 0.8075, 0.9041]], "relaxed_in": "r²SCAN", "starting_structure": "a calculated one from the Alexandria database"}, "ground_state": {"method": "r²SCAN", "program": "dft", "energy_above_hull_meV_per_atom": 35, "magnetic_order": "none"}, "notes_on_the_results": {"notes": ["Without the coupling, neither edge is a threefold level that lies clear of the other bands, so no split-off energy is given.", "Spins at the valence edge: the band's two branches lie within 1 meV of each other. Near the zone-boundary point k = (0, 0.5, 0) they have no splitting that is linear in k, or one with a coefficient under 0.05 eV Å. The fit gives about 0.007, which is too small to be resolved here.", "Spins at the conduction edge: the band's two branches lie within 1 meV of each other. Near Γ they have no splitting that is linear in k, or one with a coefficient under 0.05 eV Å."]}, "run_times": {"this_property": ["r²SCAN+SOC single point with band energies (16 atoms, 72 k-points, with a search for the band edges over many further k-points): 23 s on 16 vCPUs (Intel Xeon)."]}}